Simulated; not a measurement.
{"material": "amorphous Y₀.₆B₀.₄O₁.₂₉N₀.₁₄ on 4H-SiC", "family": "amorphous insulators on GaN and silicon carbide", "design": {"channel": "4H-SiC", "host": "Y", "guest": "B", "share": 0.4, "nitrogen": 0.1}, "what": "band alignment of amorphous Y₀.₆B₀.₄O₁.₂₉N₀.₁₄ on 4H-SiC(0001)", "method": "The line-up is the mean of 10 stacks in r²SCAN, and the insulator's edges are the median of 6 vibrating cells in dielectric-dependent PBE0. All were quenched with the learned potential PET-MAD. The channel's edges are HSE06's, with spin–orbit coupling. The code is our DFT code, but for the channel's lattice and spin–orbit shift and the permittivity, which are VASP's. The interfaces are abrupt, with no interlayer. A stack has a gap if r²SCAN gives it over 0.3 eV at its one k-point. The others are averaged in, and the barriers are unsound if they are the majority. The optical permittivity is from r²SCAN in VASP.", "check_against_measurements": {"summary": "Barriers for holes were compared with 18 photoemission values from three groups, mostly of simple oxides on GaN. A change of insulator within one group's values was 0.63 eV off, against 1.03 eV for predicting no change, but among the metal oxides alone it was hardly better than predicting no change. Barriers for electrons failed the same check (1.6 eV off, no better than no change), and oxynitrides, the interface's own dipole and the other properties are unchecked.", "properties": {"barrier for holes": {"bar": "missed, with an error in a change of 0.63 eV, where 0.5 was allowed and predicting no change gives 1.03", "least_change_taken_as_resolved": "0.65 eV"}}, "failed": {"barrier for electrons": "an error in a change of 1.63 eV, against a bar of 0.50 and 1.60 for predicting no change"}}, "known_limit": "Against 12 measured cases on GaN and SiC, ten of this method's conduction edges were within about 0.8 eV, as often high as low. MgO's was about 3 eV too low, and that of an oxide of Al and Ti 1.5 eV too high. So a change in the barrier for electrons between insulators was no better than predicting none.", "caveats": ["By our own rule, a cell is partly crystallised if its cations' strongest Bragg peak is over half a perfect crystal's. Glassy ones have 0.15 to 0.4 of it, and some lie between.", "The hybrid's gaps of these glasses can miss those of real films by about 2 eV either way. Silica's is 9.9 eV against a measured 8.9 (Afanas'ev and Stesmans, 2000), and MgO's barriers on GaN are 2.3 eV for holes and 0.1 for electrons, against a measured 1.2 and 2.8 (Supardan and colleagues, 2019)."], "percent_of_stacks_with_a_gap": 100.0, "channel_gap_ev": 3.137, "values": {"electron_barrier_ev": 0.971, "hole_barrier_ev": 1.892, "insulator_gap_ev": 6.0, "density_g_cm3": 4.18, "optical_permittivity": 3.45}, "standard_errors_of_sampling": {"electron_barrier_ev": 0.162, "hole_barrier_ev": 0.152, "insulator_gap_ev": 0.089, "density_g_cm3": 0.018, "optical_permittivity": 0.01}, "partly_crystallised_but_counted_with_the_rest": {"stacks": "0 of 10", "cells_of_the_glass": "0 of 6"}, "definitions": "The barrier for holes is the channel's valence edge less the insulator's, and that for electrons is the insulator's conduction edge less the channel's. By our own rule, the glass's valence edge passes over one filled level for every 20 anions, which in oxides usually puts it 0.2 to 0.7 eV under the highest, and with nitrogen can put it further. Its conduction edge passes over up to as many empty levels that are spread over fewer than ten atoms.", "run_times": ["r²SCAN and HSE06 on the channel's crystal in our DFT code (8 atoms): 8 s on 16 vCPUs (Intel Xeon).", "melt, quench and vibrations of the glass with PET-MAD, 6 runs (109 atoms): 1,598 to 2,166 s each on 4 vCPUs (AMD EPYC).", "r²SCAN relaxation of the glass in our DFT code, 6 runs (109 atoms): 165 to 963 s each on 16 vCPUs (AMD EPYC, Intel Xeon).", "levels of the glass in our DFT code, once with HSE06 and twice with dielectric-dependent PBE0, 6 runs (109 atoms): 217 to 630 s each on 16 vCPUs (AMD EPYC, Intel Xeon).", "melt and quench of the insulator on the channel with PET-MAD, 10 runs (284 atoms): 657 to 2,037 s each on 16 vCPUs (AMD EPYC, Intel Xeon).", "r²SCAN relaxation of the stack in our DFT code, 10 runs (380 atoms): 227 to 508 s each on 16 vCPUs (AMD EPYC, Intel Xeon)."]}